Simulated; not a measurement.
{"formula": "Ba2CaLaS4", "space_group": "P2/m", "property": "orbital make-up of the electronic states", "method": {"name": "r²SCAN+rVV10, with Löwdin's projections of the states", "program": "our DFT code", "known_error": "In our tests on 61 crystals, our DFT code and VASP agreed within 0.05 eV on a centre and 1 point on a share nine times in ten, but another choice of orbitals often changes a share by 10 to 60% of itself, and typically moves a centre by 0.1 eV, or by 0.3 for an early metal's d and 0.7 for a metal's p."}, "notes": ["Our DFT code projects the states on free atoms' orbitals, made orthogonal by Löwdin's method, and our own script averages over energy, so counts and shares are approximate.", "A shell's centre is the mean energy of the middle 80% of its filled states, over all its element's atoms, and its marks are the means around their 10% and 90% points. Its count includes its share of the bonds, so a formally empty shell has one too.", "Energies are from the Fermi level, and states are counted down to −12 eV, or −17 for Ba 5p, La 5d and S 3p. A shell may have gaps between its marks, so its centre is a mean and needn't be a level. Weight in a distant band can pull a mark far out, and the centre too.", "Densities of states are of both spins, and are converged to about 5%, except beside narrow peaks and in dips. Those at the Fermi level are averaged over about 0.1 eV, so beside a steep edge they take in its tail.", "The rest of the states lies in shells that aren't named, such as most elements' outer s, or in no orbital, as between the atoms. Most metals' empty p shells aren't projected on, so their neighbours' counts and shares take in part of that weight.", "The empty d shells of Ba and Ca are projected on for the shares, and not for the counts.", "The d shells of Ba, Ca and La are wide enough to take in part of the neighbours' states, so their weight in the filled states and at the Fermi level can be too high.", "The f shell of La is empty in the free atom, so its count is mixed in from other states, and its weight in the filled states and at the Fermi level depends much on the projection.", "These states are calculated without spin–orbit coupling, which would split Ba 5p."], "values": {"filled_shells": {"Ba 5p": {"electrons_per_atom": 6.0, "centre_eV": -14.27, "lower_mark_eV": -15.1, "upper_mark_eV": -13.0}, "La 5d": {"electrons_per_atom": 2.0, "centre_eV": null, "lower_mark_eV": null, "upper_mark_eV": -0.3}, "La 4f": {"electrons_per_atom": 0.2, "centre_eV": -3.5, "lower_mark_eV": -4.4, "upper_mark_eV": -1.1}, "S 3p": {"electrons_per_atom": 5.2, "centre_eV": -4.05, "lower_mark_eV": -4.9, "upper_mark_eV": -3.4}}, "states_at_the_fermi_level_per_eV_per_atom": 0.25, "mean_states_per_eV_per_atom_in_ranges_from_the_fermi_level": {"−1.5 to 0 eV": 0.083, "−0.3 to 0 eV": 0.23, "0 to 0.3 eV": 0.33, "0 to 1.5 eV": 0.68}, "shares_at_the_fermi_level_percent": {"Ba 5d": 46, "La 5d": 32, "Ca 3d": 8, "S 3p": 6, "La 4f": 4, "the rest": 5}, "states_at_the_fermi_level_per_eV_per_atom_of_its_element": {"Ba 5d": 0.46, "Ca 3d": 0.16, "La 5d": 0.63, "La 4f": 0.082, "S 3p": 0.029}}, "structure": {"cell": {"a": 7.359, "b": 4.257, "c": 7.529, "beta": 109.1}, "sites": [["Ba", "1a", 0, 0, 0], ["Ba", "1e", 0.5, 0.5, 0], ["Ca", "1f", 0, 0.5, 0.5], ["La", "1g", 0.5, 0, 0.5], ["S", "2m", 0.2385, 0, 0.7213], ["S", "2n", 0.2559, 0.5, 0.2767]], "relaxed_in": "r²SCAN+rVV10", "starting_structure": "a calculated one from the Alexandria database"}, "ground_state": {"method": "r²SCAN+rVV10", "program": "our DFT code", "energy_above_hull_meV_per_atom": 43, "magnetic_order": "none"}, "notes_on_the_results": {"notes": ["Part of La 5d lies far down, among the s bands, which pull its lower mark down to −12.4 eV, and can pull its centre too, which comes out at −4.43 eV, so neither is given as a value.", "Within 1.5 eV of the Fermi level the density of states, per eV and atom and averaged over about 0.1 eV, is highest (2.77) at the upper end of that range. Unaveraged, it is under 0.002, as in a gap or a very light band, from about −3.04 to −0.84 eV."]}, "run_times": {"this_property": ["Our DFT code, r²SCAN+rVV10 single point with density of states, 2 runs (8 atoms, 200 k-points, 1,440-point k-mesh for the density of states): 28 to 38 s each on 16 vCPUs (AMD EPYC).", "Of these, the runs added for the analysis of the shells (methods run: r²SCAN+rVV10) used 10 vCPU-minutes.", "Of these, the runs added for the analysis of the Fermi level (methods run: r²SCAN+rVV10) used 7.5 vCPU-minutes.", "A calculation may also rest on runs that weren't added for it."]}}